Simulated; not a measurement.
{"formula": "Rb4Zr6BCl18", "space_group": "C2/m", "property": "refractive index and optical absorption", "method": {"name": "r²SCAN+rVV10 by independent particles, moved to HSE06's gap, without excitons, local fields, phonons or spin–orbit coupling", "program": "dft", "known_error": "We have no test on magnets, and in our tests on 54 other crystals with direct gaps over 1.2 eV, it missed the refractive index measured below the gap by 3% on average."}, "notes": ["The onsets share the error of HSE06's gap. We have no test on such magnets, and in our tests on 44 magnetic insulators of 3d metals HSE06 missed the measured gap by 0.7 eV on average.", "The remaining notes are on the crystal's structure and ground state.", "r²SCAN+rVV10 can choose the wrong magnetic order, or give one to a crystal that really has none."], "caution": "Some of these results are doubtful; see the notes after them.", "values": {"refractive_index_at_long_wavelengths": 2.17, "electronic_permittivity": 4.72, "refractive_index_at_589_nm": 2.29, "refractive_index_at_589_nm_by_polarisation": {"at 52° from a": 2.22, "along b": 2.28, "at 26° from c": 2.37}, "birefringence_at_long_wavelengths": 0.028, "birefringence_at_589_nm": 0.152, "abbe_number": null, "onset_of_direct_absorption_at_1_per_μm_eV": 1.81, "onset_above_band_gap_eV": 1.19, "onset_of_direct_absorption_at_10_per_μm_eV": 1.89, "direct_absorption_at_589_nm_per_μm": 0.65, "efficiency_of_an_ideal_solar_cell_0.5_μm_thick_by_direct_absorption_percent": 5.5}, "structure": {"cell": {"a": 10.712, "b": 16.841, "c": 9.7, "beta": 116.08}, "sites": [["Rb", "8j", 0.0974, 0.3407, 0.315], ["Zr", "4i", 0.1171, 0, 0.8438], ["Zr", "8j", 0.1484, 0.0993, 0.1531], ["B", "2a", 0, 0, 0], ["Cl", "4g", 0, 0.2164, 0], ["Cl", "4i", 0.2505, 0, 0.681], ["Cl", "4i", 0.3283, 0, 0.334], ["Cl", "8j", 0.0364, 0.1076, 0.3346], ["Cl", "8j", 0.1846, 0.2915, 0.6713], ["Cl", "8j", 0.2071, 0.3927, 0.9984]], "relaxed_in": "r²SCAN+rVV10", "starting_structure": "a guess, made by putting other elements into another crystal's structure, and relaxing or resizing it with learned potentials"}, "ground_state": {"method": "r²SCAN+rVV10", "program": "dft", "energy_above_hull_meV_per_atom": 12, "magnetic_order": "ferromagnetic", "kind_of_order_is_decided_in_this_method": false}, "notes_on_the_results": {"notes": ["Every transition is moved up by 0.39 eV, which makes the least direct gap 0.66 eV, as in HSE06. The band gap in HSE06 is 0.62 eV, and without phonons nothing is absorbed between the two.", "The transition across r²SCAN+rVV10's least direct gap, at Γ, is forbidden or nearly so: its Kane energy 2|p|²/m is under 0.01 eV. The first transition at that point whose mean Kane energy is 1 eV or more lies 2.00 eV higher.", "Direct absorption that is under 1 per μm, but can still matter in a thick piece, begins at the least direct gap of 0.66 eV.", "Some polarisation reaches 1 per μm at 0.70 eV, but from 0.77 to 1.80 eV none does, and only at 1.99 eV do they all. The first polarisation lies along b and the last along b, 0° apart. In between, the strongest absorption falls back to 0.00 per μm, at 0.97 eV.", "Up to 8 eV, the mean ε₂, smoothed by 0.1 eV, has 7 peaks, of which the lowest in energy and the most prominent are 1.2 at 1.9 eV, 8.5 at 2.8 eV, 4.3 at 3.4 eV and 5.0 at 6.1 eV.", "Light of 589 nm lies above the direct gap, so the index there is the real part of a complex one, which we haven't tested and which can change fast with the wavelength. The mean index rises by 0.4118 from 656 to 486 nm, for an Abbe number of 3.2, which doesn't count, since the crystal absorbs at or near those wavelengths.", "Sunlight (AM1.5G) offers 61.5 mA/cm² above the band gap of 0.62 eV, of which a film 500 nm thick on a mirror, with no reflection at its front, absorbs 18.7. With only the radiative loss of a perfect absorber with that gap, a film's efficiency would be 5.5%. That is as uncertain as the absorption near the edge.", "The shift exceeds the gap that it corrects, so the strength of the absorption near the edge is uncertain. Where that absorption is strong, the index is uncertain too, even at long wavelengths. In a magnet one shift for all transitions is crude, and those within an ion's own shell, which colour many such crystals, are missing.", "A weaker band lies below the main absorption, and the onset at 1 per μm may be either's.", "The remaining notes are on the crystal's structure and ground state.", "In r²SCAN+rVV10, a gap as narrow as this crystal's is often half the real one, or less."]}, "run_times": {"this_property": ["HSE06 single point with band energies, 2 runs (29 atoms, 12 k-points, spin-polarised): 38 s (bands at 3 k-points) and 45 s (bands at 5 k-points) on 32 vCPUs (AMD EPYC).", "r²SCAN+rVV10 single point with independent-particle optics (29 atoms, 60 k-points, 289 bands, k·p interpolation between the k-points, spin-polarised): 80 s on 16 vCPUs (AMD EPYC).", "r²SCAN+rVV10 single point with independent-particle optics (29 atoms, 60 k-points, 1 k-point for the optics, 67 empty bands, spin-polarised): 64 s on 16 vCPUs (AMD EPYC).", "Together these used 83 vCPU-minutes."]}}